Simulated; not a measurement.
{"formula": "Rb2Li14Pb3O14", "space_group": "Immm", "property": "point defect", "of": {"defect": "O vacancy", "site": ["O", "8m", 0.2915, 0, 0.2497]}, "method": {"name": "DD-RSH-CAM supercell at one k-point, with the atoms held where r²SCAN left them after a search in PBEsol, and corrected for its size", "program": "VASP 6.6.1, with our DFT code for the band gap and the permittivities, and pydefect 0.10.1 for the correction", "known_error": "Seven anion vacancies' levels were 0.2 eV from measured ones on average."}, "notes": ["The remaining notes are on the crystal's structure and ground state.", "The gap in r²SCAN is typically 20 to 30% too narrow, by our tests."], "caution": "Some of these results are doubtful; see the notes after them.", "structure": {"cell": {"a": 7.27, "b": 7.958, "c": 12.837}, "sites": [["Rb", "4e", 0.2671, 0, 0], ["Li", "4g", 0, 0.3421, 0], ["Li", "8l", 0, 0.3547, 0.2688], ["Li", "16o", 0.2273, 0.344, 0.1345], ["Pb", "2c", 0.5, 0.5, 0], ["Pb", "4i", 0, 0, 0.228], ["O", "4f", 0.2048, 0.5, 0], ["O", "8l", 0, 0.187, 0.3728], ["O", "8l", 0, 0.2184, 0.1289], ["O", "8m", 0.2915, 0, 0.2497]], "relaxed_in": "r²SCAN", "starting_structure": "a calculated one from the Materials Project"}, "values": {"host_band_gap_eV": 5.01, "stable_charges": [2, 1, 0], "further_charges_may_be_stable": true, "transition_levels": [{"charges": "+2/+1", "above_valence_band_eV": 2.8, "below_conduction_band_eV": 2.21}, {"charges": "+1/0", "above_valence_band_eV": 3.03, "below_conduction_band_eV": 1.98}]}, "ground_state": {"method": "r²SCAN", "program": "our DFT code", "energy_above_hull_meV_per_atom": 0, "magnetic_order": "none"}, "notes_on_the_results": {"notes": ["Charges from +2 to 0 were calculated, in a supercell of 132 atoms whose images lie 10.8 Å apart. There, at one mean-value k-point, away from Γ, VASP relaxed eight defect structures with PBEsol, and then, with r²SCAN, the best at each charge that the defect held. A relaxation stops, often at its first step in the second functional, once it is predicted to gain under 4 meV more in the first or 8 meV in the second, and that gain is counted. One that runs out of steps may have up to 50 meV left. The size correction (after Kumagai and Oba) uses a static permittivity of 8.5 to 14.4 by axis. Of three sites it is on the one that is lowest at a charge of +2, by 0.11 and 0.23 eV in PBEsol. Its other charges were started only there, and on another site its levels may differ. Of the four sites that O has, only three were calculated.", "VASP then ran DD-RSH-CAM on three of the defect's structures and on the perfect cell, with the atoms held. Those are the states that were stable in r²SCAN or might become so, and the hybrid hasn't tested any other charge. The valence-band top is the perfect cell's highest level, moved by r²SCAN's step from its k-point to the true top, and the gap of 5.0 eV is DD-RSH-CAM's by our DFT code. These values leave out spin–orbit coupling, which widens the ground state's gap by 0.02 eV. DD-RSH-CAM's share of exact exchange falls from 100% at short range to 29% at long range, which is the inverse of the crystal's electronic permittivity, and is half way between at 0.4 Å.", "As the Fermi level rises through the gap, the defect's charge goes from +2 to +1, then 0. (+2/+1) lies 2.80 eV above the valence-band top and 2.21 eV below the conduction-band bottom. (+1/0) lies 3.03 eV above the valence-band top and 1.98 eV below the conduction-band bottom. No negative state was found to be stable in the gap.", "Counting from the valence-band top, the study from r²SCAN's energies, in HSE06's gap of 3.4 eV, has (+2/+1) at 1.68 eV; (+1/0) at 1.85 eV. That puts (+2/+1) 1.74 eV and (+1/0) 1.57 eV below HSE06's conduction-band bottom.", "At a charge of +2, its 4 nearest Li (at first 1.93 Å away) move about 0.35 Å outwards, and its nearest Pb (at first 2.14 Å away) moves about 0.2 Å outwards. At a charge of +1, with one unpaired electron and 93% of the atoms' spin on four O and one Pb, its 4 nearest Li (at first 1.93 Å away) move about 0.3 Å outwards, and its nearest Pb (at first 2.14 Å away) moves by under 0.05 Å on average. At a charge of 0, its 4 nearest Li (at first 1.93 Å away) move about 0.25 Å outwards, and its nearest Pb (at first 2.14 Å away) moves about 0.2 Å inwards.", "At a charge of +2, DD-RSH-CAM leaves a force of 0.7 eV/Å, net of any in the perfect cell, on an atom, so that state might gain up to some tenths of an eV by relaxing.", "No run was made at a negative charge, since the search stops where PBEsol shows no level of the defect's own for more electrons, so such a state isn't ruled out.", "The charge +1 is stable by only 0.11 eV, which is within this method's error, so it may not be stable at all. In our tests on nine oxides of Zn, Cd or main-group metals, DD-RSH-CAM's gap was always wider than the measured one, by 0.7 eV on average. So this gap may be too wide, and levels may lie nearer one edge or both than is given."]}, "run_times": {"this_property": ["Our DFT code, r²SCAN DFPT permittivity and Born charges with their ground state (33 atoms, 48 k-points, further k-points of its own for the field's response): 19 s on 16 vCPUs (AMD EPYC).", "Our DFT code, RPA@r²SCAN dielectric matrix at one q-point with its ground state (33 atoms, 3 k-points, 1,549 empty bands, 150 eV screening cutoff): 41 s on 16 vCPUs (AMD EPYC).", "Our DFT code, DD-RSH-CAM single point (33 atoms, 32 k-points): 3.8 min on 16 vCPUs (Intel Xeon).", "Our DFT code, DD-RSH-CAM's screened stand-in single point with band energies (33 atoms, 32 k-points, bands at 2 k-points): 4.5 min on 16 vCPUs (Intel Xeon).", "Our DFT code, r²SCAN single point (33 atoms, 32 k-points): 19 s on 4 vCPUs (AMD EPYC).", "Our DFT code, HSE06 single point with band energies (33 atoms, 32 k-points, bands at 2 k-points): 2.3 min on 16 vCPUs (AMD EPYC).", "Our DFT code, r²SCAN single point with band energies (33 atoms, 4×4×4 k-mesh, bands at 4 k-points): 7 s on 16 vCPUs (AMD EPYC).", "Our DFT code, r²SCAN DFPT Γ-point phonons, permittivity and Born charges with their ground state (33 atoms, 48 k-points, further k-points of its own for the field's response): 89 s on 16 vCPUs (AMD EPYC).", "pydefect, finite-size charge corrections, 10 runs: 2 to 3 s each on 4 vCPUs, summing to 26 s.", "Its runs, timed or not, include those on the perfect crystal, and the semilocal search for the defect's structures."]}}